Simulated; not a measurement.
{"formula": "AgZn3InS5", "space_group": "P1", "property": "band gap under pressure", "method": {"name": "r²SCAN, from cells of slightly less and more volume with the shape and atoms relaxed, at 0 K", "program": "dft", "known_error": "In our tests of r²SCAN on nine mostly stiff crystals without moments, the gap's dE/d ln V was on average 1.0 eV from the measured one and its dE/dP 7 meV per GPa, though a soft crystal's error per GPa can be many times that."}, "notes": ["The remaining notes are on the crystal's structure and ground state.", "r²SCAN puts Cu's and Ag's filled d levels too high, so such a compound's gap is typically 0.6 to 1.1 eV too narrow, and can close."], "structure": {"cell": {"a": 6.433, "b": 6.788, "c": 10.397, "alpha": 70.84, "beta": 89.95, "gamma": 89.91}, "sites": [["Ag", "1a", 0, 0, 0], ["Ag", "1a", 0.498, 0.5224, 0.6046], ["Zn", "1a", 0.0013, 0.1942, 0.5921], ["Zn", "1a", 0.4951, 0.9396, 0.7926], ["Zn", "1a", 0.4966, 0.3366, 0.0077], ["Zn", "1a", 0.496, 0.1272, 0.4069], ["Zn", "1a", 0.9893, 0.3921, 0.2111], ["Zn", "1a", 0.9945, 0.8012, 0.4052], ["In", "1a", 0.4966, 0.7371, 0.1987], ["In", "1a", 0.9962, 0.603, 0.803], ["S", "1a", 0.3585, 0.8151, 0.3969], ["S", "1a", 0.3602, 0.1768, 0.5982], ["S", "1a", 0.3605, 0.3867, 0.2072], ["S", "1a", 0.3802, 0.6019, 0.8181], ["S", "1a", 0.3932, 0.0177, 0.9891], ["S", "1a", 0.8579, 0.9498, 0.785], ["S", "1a", 0.8591, 0.3456, 0.0143], ["S", "1a", 0.8622, 0.1266, 0.4004], ["S", "1a", 0.8807, 0.7168, 0.2165], ["S", "1a", 0.8926, 0.5239, 0.596]], "relaxed_in": "r²SCAN", "starting_structure": "a calculated one from the Materials Project"}, "values": {"gap_slope_with_pressure_meV_per_GPa": 42.0, "gap_slope_with_log_volume_eV": -2.93, "least_direct_gap_slope_with_log_volume_eV": -2.93, "hydrostatic_bulk_modulus_GPa": 69.8}, "ground_state": {"method": "r²SCAN", "program": "dft", "energy_above_hull_meV_per_atom": 15, "band_gap_eV": 1.74, "magnetic_order": "none"}, "notes_on_the_results": {"notes": ["With 2% less and more volume (steps of 0.02 in ln V), and the shape and atoms relaxed, the pressure changes by +1.46 and −1.33 GPa, which is a bulk modulus of 69.8 GPa. Each 1% of volume changes a by 0.30%, b by 0.35% and c by 0.34%, and the angles too.", "The r²SCAN gap changes by +59 meV when squeezed and by −58 meV when stretched, so dE/d ln V is −2.93 eV and dE/dP is 42.0 meV per GPa.", "The gap stays direct, so the least direct gap has nearly the same slope."]}, "run_times": {"this_property": ["r²SCAN relaxation in a fixed cell, 9 runs (20 atoms, 90 k-points): from 31 s (2 steps) to 85 s (4 steps) on 16 vCPUs (AMD EPYC), summing to 9.4 min.", "r²SCAN single point with band energies, 3 runs (20 atoms, 24 k-points, bands at 44 k-points): 18 to 36 s each on 16 vCPUs (AMD EPYC), summing to 72 s.", "Together these used 2.8 vCPU-hours."]}}